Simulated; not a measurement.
{"material": "amorphous Si₇₀B₂₄Al₆ oxynitride with 17% N", "nominal_atomic_percent": {"Al": 2.22, "B": 8.87, "N": 10.72, "O": 52.32, "Si": 25.88}, "how_its_cells_were_made": "The learned potential PET-MAD-S 1.6 cooled 6 melts of about 101 atoms (starting temperature 4200 to 4500 K) at 120 K/ps, with its pressure corrected to DFT's, to 45% of their starting temperature, and then to 300 K in a few ps. VASP, in r²SCAN+rVV10 without spin, then relaxed each glass's atoms and volume at 0 K. Springs kept the hot anions from pairing. So fast a quench leaves more disorder than a real glass has, and the composition may really crystallise or unmix.", "caution": "Some of these results are doubtful; see the notes after them.", "cells": 6, "density": {"method": "The volume that VASP's r²SCAN+rVV10 gave after the learned potential's quench.", "known_error": "It was 4% from the measured density (root mean square) in 45 oxide glasses and dense films.", "caution": "Some of these results are doubtful; see the notes after them.", "g_per_cm3": 2.32, "notes_on_the_results": {"caution": ["In cell 4, 9.9% of the volume lies over 2.2 Å from any atom, where another cell of this glass has 2%. Such holes can put the density, the conductivity and the dielectric constants far under a dense film's."]}}, "thermal_conductivity": {"method": "Calculated by the harmonic theory of Allen and Feldman, in r²SCAN+rVV10 without spin, by our plane-wave PAW DFT code. That relaxed each cell's atoms again at its volume, to 0.003 eV/Å, and found its force constants by perturbation theory, at 500 eV and Γ. They were interpolated to 4×4×4 wavevectors, with the long-ranged forces of the Born charges. A mode's diffusivity sums its couplings to the others by the heat flux, and we gave that sum's delta function a Gaussian's standard deviation of 1.6 to 1.7 meV, which is four spacings of the lower half of the modes. The modes have Bose–Einstein statistics, and the structure is frozen at every temperature. Anharmonicity, the long free paths of sound waves, any electrons' heat and a film's interfaces are left out.", "known_error": "It usually reads low, and it failed its check on films. For about 55 bulk oxide glasses at room temperature, it gave a median 0.8 of the measured value, and 0.65 to 1.1 for eight in ten. About a quarter of those were measured as diffusivities, which we multiplied by our own heat capacities. For 19 oxide and nitride films the median was 0.8 too, but that range was 0.5 to 1.6, and it predicted the changes between one laboratory's films no better than assuming none. In–Zn and In–Ga–Zn oxides read 0.45 to 0.75, and no oxide of Hf or Zr could be checked. Other temperatures are nearly unchecked, and the cold values can be much lower still, as Si₃N₄'s was at 100 K.", "numerical_tests": "In tests on three to fourteen oxide cells each, other k-points, a higher cutoff or HSE06 moved the value at 300 K by under 2%. Twice the atoms moved Al₂O₃'s by 2%, and SiO₂'s by −1 ± 8%. VASP's force constants, with our own sum, agreed within 3% in two cells.", "at_300_k_w_per_m_k": 0.908, "its_standard_error_over_the_cells": 0.04, "by_cell_at_300_k_w_per_m_k": {"1": 1.04, "2": 0.828, "3": 0.919, "4": 0.809, "5": 0.889, "6": 0.958}, "thermal_diffusivity_at_300_k_mm2_per_s": 0.516, "by_temperature_w_per_m_k": {"100 K": 0.42, "150 K": 0.602, "200 K": 0.734, "250 K": 0.832, "300 K": 0.908, "400 K": 1.01, "500 K": 1.08, "600 K": 1.12}}, "minimum_thermal_conductivity": {"method": "Cahill and Pohl's formula, for comparison, with the speeds of sound from Voigt's averages of VASP's r²SCAN+rVV10 elastic constants. For those a learned potential proposed how the ions follow a strain.", "known_error": "For about 75 oxides and nitrides, the value at 300 K was a median 1.0 times the measured one, and 0.7 to 1.6 for eight in ten. Such cells' Young's moduli average about a fifth under the measured ones, so the speeds are probably a tenth low.", "longitudinal_and_transverse_speeds_km_per_s": [6.47, 3.78], "at_300_k_w_per_m_k": 1.2, "at_high_temperature_w_per_m_k": 1.4}, "thermodynamics": {"method": "Our harmonic sums over the same r²SCAN+rVV10 modes of our DFT code, at constant volume.", "known_error": "They weren't checked against measurements. They leave out anharmonicity, expansion, the glass transition and the configurational entropy.", "heat_capacity_j_per_g_k": {"100 K": 0.255, "150 K": 0.409, "200 K": 0.542, "250 K": 0.658, "300 K": 0.756, "400 K": 0.909, "500 K": 1.02, "600 K": 1.09}, "vibrational_entropy_at_300_k_j_per_k_and_mole_of_atoms": 12.9, "zero_point_energy_mev_per_atom": 111.0}, "vibrations": {"method": "Our sums over the same harmonic r²SCAN+rVV10 modes and Allen–Feldman diffusivities of our DFT code, with the cells pooled. A participation ratio is 1 where all atoms share a mode's energy equally.", "known_error": "They weren't checked against measurements. In four cells of various glasses, VASP's wavenumbers agreed within about 5 cm⁻¹ (root mean square). So small a cell describes the lowest band poorly, and overstates a localised mode's participation ratio.", "columns": ["per cent of the modes", "their mean diffusivity in mm²/s", "per cent of the conductivity at 300 K", "their mean participation ratio at Γ", "per cent of the infrared intensity at Γ, by the Born charges of every cell"], "by_wavenumber_per_cm": {"0 to 100": [5.0, 0.922, 15.5, 0.44, 0.0], "100 to 200": [10.6, 0.737, 25.5, 0.47, 0.3], "200 to 300": [11.3, 0.607, 20.9, 0.45, 0.9], "300 to 400": [12.0, 0.485, 15.8, 0.47, 3.0], "400 to 500": [10.8, 0.355, 9.1, 0.44, 7.0], "500 to 600": [6.1, 0.307, 3.7, 0.38, 3.5], "600 to 700": [6.9, 0.327, 3.6, 0.29, 3.9], "700 to 800": [6.9, 0.305, 2.7, 0.32, 5.6], "800 to 900": [6.3, 0.179, 1.2, 0.22, 7.9], "900 to 1000": [4.6, 0.11, 0.4, 0.12, 11.8], "1000 to 1100": [6.8, 0.174, 0.7, 0.17, 22.1], "1100 to 1200": [5.7, 0.235, 0.6, 0.17, 13.4], "1200 to 1300": [3.0, 0.222, 0.2, 0.11, 7.0], "1300 to 1400": [2.0, 0.175, 0.1, 0.07, 6.7], "1400 to 1500": [1.3, 0.13, 0.0, 0.04, 4.1], "1500 to 1600": [0.3, 0.069, 0.0, 0.04, 0.9], "1600 to 1700": [0.1, 0.02, 0.0, 0.02, 0.4], "1700 to 1800": [0.1, 0.014, 0.0, 0.02, 0.3], "2000 to 2100": [0.2, 0.034, 0.0, 0.02, 1.1]}}, "dielectric_response": {"method": "Perturbation theory in r²SCAN+rVV10 by our DFT code, on a shifted 2×2×2 mesh, with the ions' part from the harmonic modes at Γ. One soft mode can dominate that part in a cell, so these are medians over every cell.", "known_error": "These weren't themselves checked against measurements. In 356 oxide cells both constants were a median 2% above those of a method in VASP, whose static constant erred by about 25% against measured oxides. That one was 1.6 to 1.8 times too high for five of nine films with much La or Zr, and only 0.4 to 0.6 of the four highest measured constants, those of Nb₂O₅, SrTa₂O₆, LaLuO₃ and a bismuth borate.", "electronic_dielectric_constant": 2.46, "static_dielectric_constant": 4.54, "mean_born_charges_e": {"Al": 2.69, "B": 2.07, "N": -1.93, "O": -1.67, "Si": 3.24}}, "notes_on_the_results": {"caution": ["In these cells, as last relaxed in r²SCAN+rVV10 by our DFT code, boron has only two neighbours within 2 Å at 4 of 54 sites. The learned potential's fast quench often leaves such atoms, which a real glass needn't have. In r²SCAN+rVV10, cells with them typically have a harmonic mode at 1,800 to 2,100 cm⁻¹, which cells without them lack."]}, "run_times": ["r²SCAN+rVV10 relaxation, perturbation theory with a field and Allen–Feldman sums in our DFT code, 6 runs (100 to 103 atoms): 351 to 733 s each on 16 vCPUs (AMD EPYC)."]}